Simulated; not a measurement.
{"formula": "KAg2VCl6", "space_group": "R3", "property": "magnetic ground state among collinear orders", "method": {"name": "r²SCAN+U+rVV10 (U = 1 eV on V)", "program": "dft", "known_error": "On oxides and halides with a U in our tests, it told rightly whether a magnet has a net moment or is an antiferromagnet in 158 of 184, missed measured ordered moments by 0.3 μB on average, and gave an order to 10 of 11 that really have none. Its competing phases and elements may have used any of our builds. Put on one zero, their energies agreed within 0.13 meV per atom in nine of ten, but about one magnetic run in fifty ended in another state."}, "notes": ["The moments are spins alone, and a site's is that within a sphere whose radius is about 0.4 of its atom's shortest bond.", "In our tests on five chlorides and bromides, the gap in r²SCAN with a U was up to 1.5 eV too narrow."], "caution": "Some of these results are doubtful; see the notes after them.", "structure": {"cell": {"a": 6.83, "c": 18.2}, "sites": [["K", "3a", 0, 0, 0], ["Ag", "3a", 0, 0, 0.1917], ["Ag", "3a", 0, 0, 0.7138], ["V", "3a", 0, 0, 0.5125], ["Cl", "9b", 0.0019, 0.2958, 0.4401], ["Cl", "9b", 0.0699, 0.6971, 0.2586]], "relaxed_in": "r²SCAN+U+rVV10 (U = 1 eV on V)", "starting_structure": "a calculated one from the Alexandria database"}, "values": {"magnetic_order": "ferromagnetic", "kind_of_order_is_decided_in_this_method": false, "net_moment_μB_per_formula_unit": 2.0, "magnetisation_T": 0.095, "site_moments_μB": {"V": 1.76}, "list_of_orders": [{"order": "parallel spins", "energy_meV_per_magnetic_atom": 0}, {"order": "spins opposed in 2/3 of the V–V pairs at 6.83 Å and 1/3 at 7.24 Å", "energy_meV_per_magnetic_atom": 0.1}, {"order": "spins opposed in 2/3 of the V–V pairs at 6.83 Å and 2/3 at 7.24 Å", "energy_meV_per_magnetic_atom": 0.2}, {"order": "spins opposed in none of the V–V pairs at 6.83 Å and all at 7.24 Å", "energy_meV_per_magnetic_atom": 0.5}]}, "ground_state": {"method": "r²SCAN+U+rVV10", "program": "dft", "energy_above_hull_meV_per_atom": 49}, "notes_on_the_results": {"notes": ["A second start reached a lower form with another magnetic state, so the kind of order isn't decided.", "By their coarse meshes of k-points, the list's energies can be several meV off.", "The lowest orders that were compared lie within 1 meV per magnetic atom of each other, so in this method the crystal would order only below about 10 K, if at all, unless other pairs of spins couple more strongly.", "Started from a learned potential's guess instead, DFT relaxes the crystal into another form, with space group R-3 and 26.53 Å³ per atom, which is 10 meV per atom lower, and which the energy above the hull doesn't count. That form is antiferromagnetic, with moments of up to 1.77 μB within atomic spheres.", "The magnetic order is undecided, since the lowest states are too close to rank with confidence. One of them has opposed spins and no net moment, and the values are for another.", "This is the lowest state found from five collinear starts. The list's distances and energies, per V, are from rougher runs with fewer k-points, on the structure relaxed from parallel spins. With the full k-points, and relaxed only where that promised a gain, the best other state lies 0.1 meV per V higher. The gap depends on the order: in r²SCAN+U+rVV10 and on the same k-points, another state, with opposed spins and no net moment, has a gap that is 0.08 eV wider. The list leaves out the state without moments, which lies at +1917.", "The electrons with a U may settle in several states, and this is the lowest that a search found in this cell."]}}